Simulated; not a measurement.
{"formula": "Mg2ZnBN3", "space_group": "P6_3/mmc", "property": "refractive index and optical absorption", "method": {"name": "r²SCAN by independent particles, moved to HSE06's gap, without excitons, local fields, phonons or spin–orbit coupling", "program": "dft", "known_error": "In our tests on 54 crystals with direct gaps over 1.2 eV, it missed the refractive index measured below the gap by 3% on average, while Abbe numbers were about a quarter too high, and absorption near the edge was often only half the measured."}, "notes": ["Local fields, which are strong in a molecule or a molecular ion, would lower the index most along its bonds, and can halve the birefringence.", "The onsets share the error of HSE06's gap. In our tests on 150 semiconductors to which it gave 1 to 4 eV, HSE06 missed the measured gap by 0.3 eV on average, and was up to about 1 eV too narrow in ionic ones.", "The remaining notes are on the crystal's structure and ground state.", "The gap in r²SCAN is typically 20 to 30% too narrow, by our tests."], "structure": {"cell": {"a": 3.444, "c": 16.479}, "sites": [["Mg", "4f", "1/3", "2/3", 0.1228], ["Zn", "2b", 0, 0, 0.25], ["B", "2a", 0, 0, 0], ["N", "2c", "1/3", "2/3", 0.25], ["N", "4e", 0, 0, 0.0811]], "relaxed_in": "r²SCAN", "starting_structure": "a calculated one, made by putting other elements into a structure from the Materials Project or the Crystallography Open Database and relaxing it with the learned potential PET-OMat"}, "values": {"refractive_index_at_long_wavelengths": 2.03, "electronic_permittivity": 4.11, "refractive_index_at_589_nm": 2.24, "refractive_index_at_589_nm_by_polarisation": {"across c": 2.29, "along c": 2.12}, "birefringence_at_long_wavelengths": 0.06, "birefringence_at_589_nm": 0.174, "abbe_number": null, "onset_of_direct_absorption_at_1_per_μm_eV": 2.11, "onset_above_band_gap_eV": 0.03, "onset_of_direct_absorption_at_10_per_μm_eV": 5.32, "direct_absorption_at_589_nm_per_μm": 0.78, "efficiency_of_an_ideal_solar_cell_0.5_μm_thick_by_direct_absorption_percent": 19.7}, "ground_state": {"method": "r²SCAN", "program": "dft", "energy_above_hull_meV_per_atom": 12, "magnetic_order": "none"}, "notes_on_the_results": {"notes": ["Every transition is moved up by 0.83 eV, which makes the least direct gap 2.08 eV, as in HSE06. That is also its band gap.", "The transition across r²SCAN's least direct gap, at Γ, is allowed: its Kane energy 2|p|²/m is 2.41 eV, as a mean over polarisations (3.6 across c and 0.00 along c). That is summed over the 4 transitions within about 0.03 eV of the lowest.", "Some polarisation reaches 1 per μm at 2.10 eV, and at 4.78 eV all of them do, a spread of 2.67 eV. By axis, it is first reached at 2.10 eV across c and 4.78 eV along c.", "Up to 9 eV, the mean ε₂, smoothed, has peaks of 0.86 at 4.0 eV and 7.5 at 8.1 eV.", "Light of 589 nm lies above the direct gap, so the index there is the real part of a complex one, which we haven't tested and which can change fast with the wavelength. The mean index doesn't rise from 656 nm to 486, where it is 2.13 and 2.13, so it has no Abbe number.", "Sunlight (AM1.5G) offers 12.8 mA/cm² above the band gap of 2.08 eV, of which a film 500 nm thick on a mirror, with no reflection at its front, absorbs 12.0. With only the radiative loss of a perfect absorber with that gap, a film's efficiency would be 19.7%."]}, "run_times": {"this_property": ["HSE06 single point (14 atoms, 128 k-points): 15 s on 16 vCPUs (AMD EPYC).", "r²SCAN single point with independent-particle optics, 2 runs (14 atoms, 128 k-points): 12 s (1 k-point for the optics, 18 empty bands) and 2.1 min (39 empty bands) on 4 vCPUs (AMD EPYC).", "Together these used 13 vCPU-minutes."]}}